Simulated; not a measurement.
{"formula": "Nb2W3Mo", "space_group": "Cmmm", "property": "optical response and colour of a metal", "method": {"name": "r²SCAN", "program": "dft", "known_error": "In our tests on 21 metals, its reflectance near 633 nm missed the measured one by 4 percentage points in the median, but by 19 to 28 in copper, TiN and AuAl₂, and in an earlier test by 38 in VN."}, "notes": ["The spectrum is that of independent particles, without local fields or spin–orbit coupling. The free electrons' damping isn't calculated, but taken as 0.1 eV. The transitions between bands are smeared by 0.1 eV, and their lifetimes, which would smooth peaks and dips, are left out.", "A reflectance is a flat surface's at normal incidence, and the colour is that of its mirror reflection in daylight. They and ε are means over polarisations. The film is free-standing and has that mean ε, and the sunlight is AM1.5G. The sphere is far smaller than the wavelength, and a value for a range is a mean over photon energy.", "The lowest plasmon is taken as the first energy at which ε₁ rises through zero with an ε₂ under 2, or under 5 if that zero is sharp. The strongest peak of energy loss can lie far higher. Over 8 eV ε₁ often grazes zero, so the plasmon can be many eV wide, and another zero could have counted. Its energy hasn't been tested against measurement."], "structure": {"cell": {"a": 4.529, "b": 13.583, "c": 6.418}, "sites": [["Nb", "2a", 0, 0, 0], ["Nb", "2d", 0, 0, 0.5], ["Nb", "4i", 0, 0.3331, 0], ["W", "4l", 0, 0.5, 0.2532], ["W", "8n", 0, 0.168, 0.2544], ["Mo", "4j", 0, 0.333, 0.5]], "relaxed_in": "r²SCAN", "starting_structure": "a calculated one from the Alexandria database"}, "values": {"unscreened_plasma_energy_of_free_electrons_eV": 7.36, "least_unscreened_plasma_energy_over_polarisations_eV": 7.19, "polarisation_of_plasmon_and_onset": "none, as they are those of the mean ε", "lowest_plasmon_eV": 14.93, "interband_onset_eV": null, "reflectance_percent": {"450 nm": 55, "550 nm": 56, "633 nm": 60, "650 nm": 61}, "permittivity_at_633_nm": {"ε1": -4.3, "ε2": 24}, "interband_ε2": {"0.5 eV": 30, "0.75 eV": 31, "1 eV": 29, "1.25 eV": 32, "1.5 eV": 30, "2 eV": 22, "3 eV": 21, "5 eV": 26}, "plasmonic_quality_−ε1/ε2_at_633_nm": 0.18, "colour_CIELAB": {"L*": 80, "a*": 2, "b*": 1, "C*": 2}, "sunlight_absorbed_by_an_opaque_piece_percent": 34, "daylight_through_a_10_nm_film_percent": 19, "width_of_hyperbolic_range_eV": 0.0, "absorption_of_a_small_sphere_in_water_um2_per_um3": {"400 to 700 nm": 11, "700 to 1350 nm": 4.1}, "mean_interband_ε2_from_800_to_2500_nm": 30}, "ground_state": {"method": "r²SCAN", "program": "dft", "energy_above_hull_meV_per_atom": 35, "magnetic_order": "none"}, "notes_on_the_results": {"notes": ["The free electrons' plasma energy is 7.36 eV (7.3 along a, 7.2 along b and 7.6 along c). The mean ε₁ first rises through zero at 2.29 eV, but with an ε₂ of 23 that is too damped to count as a plasmon. The lowest zero that is sharp, or has little loss, is the plasmon at 14.93 eV.", "Up to 8 eV, the mean ε₂ of the transitions between bands has a local peak of 26 at 5.0 eV. It is already over 1 at 0.3 eV, the lowest energy that is looked at, so no onset is given. A clear window, in which it stays under 1 just above the plasmon, is looked for only where the plasmon lies under 5 eV.", "The absorption of a small sphere of it in water has no strong, clear peak between 0.5 and 5 eV. The sphere's plasmon needs ε₁ near −3.5 and a small ε₂.", "From 2.21 eV to 2.43 eV, ε₁ is negative for one polarisation and positive for another, and that is the widest of several such stretches. But to count as hyperbolic it has to be larger in size than ε₂ in both, and no such range is 0.05 eV wide. Within that stretch it comes nearest at 2.32 eV, where ε is −0.34 + 23i along a, 0.17 + 23i along b and 0.34 + 23i along c."]}, "run_times": {"this_property": ["r²SCAN single point with independent-particle optics (12 atoms, 320 k-points, 80-point k-mesh for the optics, 204 bands, k·p interpolation between the k-points): 3.5 min on 4 vCPUs (Intel Xeon)."]}}